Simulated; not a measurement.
{"formula": "MgFe2Cl8", "space_group": "C2/m", "property": "Bader charges", "method": {"name": "r²SCAN+U+rVV10 (U = 2.5 eV on Fe), with Bader's analysis of the density", "program": "our DFT code", "known_error": "In our tests on over 100 crystals, our DFT code's and VASP's mean charges of an element differed by 0.01 e in the median, and by about 0.3 e at most, in perchlorates, where our DFT code's match a calculation with all the electrons."}, "notes": ["Sites are numbered by element in the order of the structure's list, and are given only where an element's atoms differ by 0.05 e or more.", "A Bader charge is not an oxidation state: in a salt it's usually smaller, and in an alloy it also counts how the atoms share the space.", "Our own script averages the atoms' charges, and gives any maximum of the density on a bond between two like atoms of a non-metal or metalloid to those atoms.", "The remaining notes are on the crystal's structure and ground state.", "In our tests on five chlorides and bromides, the gap in r²SCAN with a U was up to 1.5 eV too narrow.", "r²SCAN+U+rVV10 can choose the wrong magnetic order, or give one to a crystal that really has none."], "caution": "The crystal's structure or ground state is in some doubt; see the notes after the results.", "values": {"mean_charges_e": {"Mg": 1.74, "Fe": 1.6, "Cl": -0.62}, "charges_of_unlike_sites_e": {"Cl1": -0.66, "Cl2": -0.52, "Cl3": -0.65}, "mean_basin_volumes_Å3": {"Mg": 5.5, "Fe": 11.2, "Cl": 31.6}}, "structure": {"cell": {"a": 12.688, "b": 7.418, "c": 6.013, "beta": 93.76}, "sites": [["Mg", "2a", 0, 0, 0], ["Fe", "4i", 0.1763, 0, 0.6234], ["Cl", "4i", 0.1679, 0, 0.2518], ["Cl", "4i", 0.3402, 0, 0.7367], ["Cl", "8j", 0.0851, 0.2282, 0.7635]], "relaxed_in": "r²SCAN+U+rVV10 (U = 2.5 eV on Fe)", "starting_structure": "a calculated one from the Alexandria database"}, "ground_state": {"method": "r²SCAN+U+rVV10", "program": "our DFT code", "energy_above_hull_meV_per_atom": 62, "magnetic_order": "antiferromagnetic"}, "notes_on_the_results": {"notes": ["The remaining notes are on the crystal's structure and ground state.", "The crystal's relaxation moved far from the starting structure."]}, "run_times": {"this_property": ["Our DFT code, r²SCAN+U+rVV10 single point with Bader charges (22 atoms, 72 k-points, spin-polarised): 37 s on 16 vCPUs (AMD EPYC)."]}}